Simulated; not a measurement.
{"formula": "KTm2Cu3Se5", "space_group": "Cmcm", "property": "elastic stiffness", "method": {"name": "r²SCAN, from the stresses under strains of about 1% with the atoms relaxed, at 0 K", "program": "our DFT code", "known_error": "In our tests of r²SCAN on semiconductors and insulators without moments, the bulk modulus was typically 6% from the measured one (167 crystals), and the shear modulus 4%, mostly too high (57)."}, "notes": ["The constants are the independent ones, in Voigt's notation, with x along a and y in the plane of a and b.", "The first three moduli are a polycrystal's, as Hill's means of Reuss's and Voigt's bounds, and they give the sound speeds and the Debye temperature. The hydrostatic bulk modulus is a single crystal's, in the limit of zero pressure. The minimum conductivity is Cahill's estimate of what vibrations alone would carry in the same solid fully disordered, at high temperature, and isn't the crystal's.", "An elastically stable crystal can still have unstable vibrations.", "With 4f held in the core, any softening from those electrons' order or their response to a strain is left out. In our tests on 19 such crystals of trivalent lanthanides, eight of them elements, the bulk modulus was typically 4% from the measured one.", "The remaining notes are on the crystal's structure and ground state.", "Tm is calculated as trivalent, with its 4f electrons held in the core, so their moment and levels are left out. Its PAW file is pslibrary's, regenerated with an added f projector that was set by agreement with VASP.", "Tm's empty 4f level may really lie below the conduction band, and narrow the gap.", "r²SCAN puts Cu's and Ag's filled d levels too high, so such a compound's gap is typically 0.6 to 1.1 eV too narrow, and can close."], "values": {"bulk_modulus_GPa": 52.3, "shear_modulus_GPa": 31.6, "young_modulus_GPa": 78.9, "poisson_ratio": 0.25, "elastically_stable": true, "elastic_constants_GPa": {"C11": 117, "C12": 40.8, "C13": 16.9, "C22": 85.8, "C23": 25.0, "C33": 105, "C44": 27.0, "C55": 28.0, "C66": 31.6}, "density_g_per_cm3": 6.57, "hydrostatic_bulk_modulus_GPa": 52.0, "bulk_modulus_bounds_GPa": [52.0, 52.6], "shear_modulus_bounds_GPa": [30.8, 32.3], "universal_anisotropy_index": 0.25, "bulk_over_shear_modulus": 1.66, "young_moduli_along_x_y_z_GPa": [97.4, 68.0, 97.4], "linear_compressibilities_along_x_y_z_per_TPa": [5.01, 7.23, 7.0], "longitudinal_sound_speed_km_per_s": 3.79, "transverse_sound_speed_km_per_s": 2.19, "mean_sound_speed_km_per_s": 2.43, "debye_temperature_K": 258, "minimum_lattice_thermal_conductivity_W_per_m_K": 0.58}, "structure": {"cell": {"a": 4.061, "b": 14.281, "c": 16.764}, "sites": [["K", "4c", 0, 0.0619, 0.25], ["Tm", "8f", 0, 0.1926, 0.5935], ["Cu", "4c", 0, 0.3408, 0.25], ["Cu", "8f", 0, 0.4168, 0.5288], ["Se", "4c", 0, 0.7497, 0.25], ["Se", "8f", 0, 0.166, 0.0711], ["Se", "8f", 0, 0.4397, 0.1193]], "relaxed_in": "r²SCAN", "starting_structure": "a calculated one from the Materials Project"}, "ground_state": {"method": "r²SCAN", "program": "our DFT code", "energy_above_hull_meV_per_atom": 6, "magnetic_order_without_4f_moments": "none"}, "run_times": {"this_property": ["Our DFT code, r²SCAN relaxation in a fixed cell for the elastic constants, 7 runs (22 atoms, 48 k-points): from 23 s (4 steps) to 39 s (5 steps) on 16 vCPUs (AMD EPYC), summing to 3.4 min."]}}